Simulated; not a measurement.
{"formula": "FeBr2F2", "space_group": "Cmmm", "property": "plasma frequency and Fermi velocity", "method": {"name": "r²SCAN+U+rVV10 (U = 2.5 eV on Fe)", "program": "The DFT code and BoltzTraP2 26.3.1", "known_error": "In our tests on 28 metals, its plasma frequencies missed the measured ones by 13% in the median and were mostly too high, most of all in the magnets Fe and FeSn, at 1.7 and 2.6 times the measured."}, "notes": ["BoltzTraP2 interpolated the bands from 778 irreducible k-points. The sums over the Fermi surface are at 300 K, without spin–orbit coupling. The plasma frequency is Drude's, unscreened. All electrons are taken to have one mean free path λ, which isn't calculated. Correlations that make electrons heavier are left out.", "These figures depend on the U, and this method can leave a real Mott insulator metallic.", "These are the figures of the magnetic order that is given, and can change much with that order.", "The remaining notes are on the crystal's structure and ground state.", "r²SCAN+U+rVV10 can choose the wrong magnetic order, or give one to a crystal that really has none."], "caution": "Some of these results are doubtful; see the notes after them.", "values": {"plasma_frequency_eV": 3.96, "rms_fermi_velocity_1e5_m_per_s": 10.3, "resistivity_times_mean_free_path_1e-16_ohm_m2": 32.9, "lowest_plasma_frequency_eV": 0.09, "highest_plasma_frequency_eV": 6.86, "resistivity_times_mean_free_path_along_best_axis_1e-16_ohm_m2": 11.0, "resistivity_times_mean_free_path_along_worst_axis_1e-16_ohm_m2": null}, "structure": {"cell": {"a": 7.756, "b": 8.761, "c": 2.936}, "sites": [["Fe", "2a", 0, 0, 0], ["Br", "4i", 0, 0.2909, 0], ["F", "4h", 0.1644, 0, 0.5]], "relaxed_in": "r²SCAN+U+rVV10 (U = 2.5 eV on Fe)", "starting_structure": "a calculated one, made by putting other elements into a structure from the Materials Project or the Crystallography Open Database and relaxing it with the learned potential PET-OMat"}, "ground_state": {"method": "r²SCAN+U+rVV10", "program": "dft", "energy_above_hull_meV_per_atom": 140, "magnetic_order": "antiferromagnetic"}, "notes_on_the_results": {"notes": ["The plasma frequency is 6.86 eV along c, 0.17 along b and 0.09 along a, with a root mean square of 3.96. On their own k-mesh, these sums have 0.11 states per eV and atom at the Fermi level.", "The resistivity times λ is 11.0 × 10⁻¹⁶ Ω m² along c, 19000 along b and 76000 along a, with a harmonic mean of 32.9. A product of over 999 isn't given as a value, since it is only rough, and the k-mesh's noise can make it far too low.", "A plasma frequency under 0.2 eV may be mostly the k-mesh's noise.", "Its free electrons move almost only along one direction. Such a metal often opens a gap by a Peierls distortion, which needs a larger cell or less symmetry than the relaxation allows.", "The remaining notes are on the crystal's structure and ground state.", "The crystal comes out as a metal with its U, which suits insulators: a U favours moments, and an order of charges or orbitals that would open a gap can be missed."]}, "run_times": {"this_property": ["r²SCAN+U+rVV10 single point with band energies, 5 runs (10 atoms, 576 k-points, spin-polarised): from 23 s (bands at 105 k-points) to 30 s (bands at 293 k-points) on 16 vCPUs (AMD EPYC), summing to 2.3 min.", "BoltzTraP2, band interpolation and Boltzmann transport, 3 runs (10 atoms, 8 bands): from 4 s (293 irreducible k-points) to 7 s (778 irreducible k-points) on 4 vCPUs (AMD EPYC), summing to 16 s.", "Together these used 38 vCPU-minutes."]}}